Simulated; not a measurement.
{"formula": "BaVWO6", "space_group": "C2", "property": "band gap and magnetic moments under pressure", "method": {"name": "r²SCAN+U (U = 1 eV on V and 3 eV on W), from cells of slightly less and more volume with the shape and atoms relaxed, at 0 K", "program": "dft", "known_error": "In our tests of r²SCAN on nine mostly stiff crystals without moments, the gap's dE/d ln V was on average 1.0 eV from the measured one and its dE/dP 7 meV per GPa, though a soft crystal's error per GPa can be many times that, and those tests say nothing of a magnet's slopes."}, "notes": ["The slopes leave out spin–orbit coupling, which can change them.", "The remaining notes are on the crystal's structure and ground state.", "r²SCAN+U can choose the wrong magnetic order, or give one to a crystal that really has none.", "A U can give moments to a compound with one d electron that really has none, as it does the metal SrVO₃, and VO₂, whose ions really pair."], "caution": "Some of these results are doubtful; see the notes after them.", "structure": {"cell": {"a": 5.1, "b": 9.128, "c": 5.693, "beta": 91.74}, "sites": [["Ba", "2a", 0, 0, 0], ["V", "2b", 0, 0.3397, 0.5], ["W", "2b", 0, 0.6646, 0.5], ["O", "4c", 0.1089, 0.5034, 0.3118], ["O", "4c", 0.2036, 0.8009, 0.3105], ["O", "4c", 0.2041, 0.1997, 0.302]], "relaxed_in": "r²SCAN+U (U = 1 eV on V and 3 eV on W)", "starting_structure": "a calculated one from the Alexandria database"}, "values": {"gap_slope_with_pressure_meV_per_GPa": -10.8, "gap_slope_with_log_volume_eV": 0.95, "least_direct_gap_slope_with_log_volume_eV": 0.79, "log_moment_slope_with_log_volume": 0.22, "hydrostatic_bulk_modulus_GPa": 87.8}, "ground_state": {"method": "r²SCAN+U", "program": "dft", "energy_above_hull_meV_per_atom": 48, "band_gap_eV": 1.31, "band_gap_with_spin_orbit_eV": 1.25, "magnetic_order": "ferromagnetic", "kind_of_order_is_decided_in_this_method": false}, "notes_on_the_results": {"notes": ["With 2% less and more volume (steps of 0.02 in ln V), and the shape and atoms relaxed, in the same magnetic order, the pressure changes by +1.83 and −1.69 GPa, which is a bulk modulus of 87.8 GPa. Each 1% of volume changes a by 0.17%, b by 0.17% and c by 0.66%, and the angles too.", "The r²SCAN+U gap changes by −20 meV when squeezed and by +18 meV when stretched, so dE/d ln V is 0.95 eV and dE/dP is −10.8 meV per GPa.", "The least direct gap changes by −16 meV when squeezed and by +15 meV when stretched, so its dE/d ln V is 0.79 eV and its dE/dP is −9.0 meV per GPa.", "The integral of the spin density's size, which is 0.14 μB per atom, changes by −0.43% when squeezed and by +0.44% when stretched, so d ln m/d ln V is 0.22. The net moment doesn't change.", "A small strain leads to a lower energy, so the structure may be unstable, and these results are for it with its symmetry kept.", "A slope of under 1 eV in the volume is within the method's error, so even its sign is unsure.", "The remaining notes are on the crystal's structure and ground state.", "The magnetic order is undecided, since the lowest states are too close to rank with confidence."]}, "run_times": {"this_property": ["r²SCAN+U relaxation in a fixed cell, 7 runs (9 atoms, 300 k-points, spin-polarised): from 17 s (1 step) to 65 s (6 steps) on 16 vCPUs (AMD EPYC), summing to 5.0 min.", "r²SCAN+U single point with band energies, 3 runs (9 atoms, 300 k-points, spin-polarised): from 10 s (bands at 72 k-points) to 20 s (bands at 73 k-points) on 16 vCPUs (AMD EPYC), summing to 50 s.", "Together these used 93 vCPU-minutes."]}}